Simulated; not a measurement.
{"material": "amorphous Ti₀.₇Ge₀.₃O₂ on InGaP₂", "family": "amorphous insulators on silicon, germanium and other cubic channels", "design": {"channel": "InGaP2", "host": "Ti", "guest": "Ge", "share": 0.3, "nitrogen": 0}, "what": "one cell of amorphous Ti₀.₇Ge₀.₃O₂", "formula": "Ti25Ge11O72", "method": "Quenched from the melt with the learned potential PET-MAD, which also gave the vibrations, and relaxed with its cell in r²SCAN (our DFT code). The gap with vibrations is from one snapshot, so its difference from the gap at rest is noisy. A gap is at Γ. It passes over one filled level for every 20 anions, and up to as many empty ones that are spread over fewer than ten atoms. The number of empty levels that are passed over is 4 in r²SCAN, 0 in HSE06, and in dielectric-dependent PBE0 0 at rest and 3 in the snapshot. So those four gaps may not all end on the same level. With no empty level passed over in each, and the same filled ones, the gaps would be 3.39, 4.61, 5.47 and 5.28 eV. Our DFT code is version 0.2.0, and VASP is version 6.6.1, in our patched build r10. PET-MAD gives forces in two ways, as the gradient of its energy and by a quicker direct prediction, which needn't agree with it. This cell was quenched with the gradient, and the glasses in the method's own check against measurements with the direct forces. The optical permittivity is from r²SCAN in VASP.", "check_against_measurements": {"summary": "This method failed its check, against internal photoemission from one group on 12 channels and photoemission from seven groups on silicon. Between channels, a change in the insulator's conduction edge over the channel's valence edge was 0.68 eV off (root mean square), where 0.5 was allowed and predicting no change gives 0.70. A change of insulator was 0.69 eV off for electrons, against 0.64, and 0.87 for holes, against 0.92. Without silica, both were about twice as far off as predicting no change. Against internal photoemission, the conduction edges of insulators other than silica lay 0.5 eV too low on silicon, on average, and 0.5 eV too high on germanium. Barriers for holes were 0.7 eV too high on average, and Al₂O₃'s and HfO₂'s on silicon 0.9 to 2.3 eV too high. Nine of the alloy channels weren't compared, SiGe among them. The channel's gap, which the barrier for electrons subtracts, is unchecked, as are the density, the permittivity and the bonds.", "properties": {}}, "caveats": ["By our own rule, a cell is partly crystallised if its cations' strongest Bragg peak is over half a perfect crystal's. Glassy ones have 0.15 to 0.4 of it, and some lie between.", "The hybrid's gaps of these glasses can miss those of real films by about 2 eV either way. Silica's is 9.9 eV against a measured 8.9 (Afanas'ev and Stesmans, 2000)."], "quench_ps": 14.7, "partly_crystallised": false, "density_g_cm3": 3.34, "optical_permittivity_zz": 3.866, "gap_ev": {"r2scan": 3.696, "hse06": 4.611, "dielectric_dependent_pbe0": 5.467, "dielectric_dependent_pbe0_with_vibrations": 5.516}, "cations": {"Ge": {"anions_around": 4.091, "median_bond_angstrom": 1.757}, "Ti": {"anions_around": 5.08, "median_bond_angstrom": 1.875}}, "largest_force_left_ev_angstrom": 0.051, "structure_from_learned_potential": {"lattice_angstrom": [[11.646, 0.0, 0.0], [0.0, 11.646, 0.0], [0.0, 0.0, 11.646]], "sites_fractional": [["Ge", 0.4903, 0.1676, 0.3649], ["O", 0.5076, 0.0959, 0.7588], ["O", 0.9167, 0.9714, 0.2468], ["Ge", 0.9478, 0.4887, 0.8251], ["O", 0.2463, 0.0822, 0.0311], ["O", 0.0592, 0.2719, 0.3979], ["O", 0.3481, 0.0916, 0.5936], ["Ti", 0.5648, 0.2101, 0.1184], ["O", 0.2625, 0.3326, 0.0107], ["O", 0.7629, 0.6991, 0.925], ["O", 0.1365, 0.0381, 0.482], ["O", 0.7185, 0.4882, 0.305], ["O", 0.4592, 0.6923, 0.8383], ["O", 0.8071, 0.5283, 0.0847], ["Ti", 0.2593, 0.2109, 0.1132], ["Ge", 0.4701, 0.8429, 0.8285], ["Ti", 0.9983, 0.5673, 0.5712], ["O", 0.2803, 0.3132, 0.4412], ["Ge", 0.3617, 0.3818, 0.8816], ["Ti", 0.0162, 0.9926, 0.8643], ["O", 0.694, 0.2487, 0.8016], ["Ge", 0.0154, 0.0139, 0.1436], ["Ti", 0.7095, 0.3731, 0.7073], ["O", 0.4846, 0.9184, 0.4846], ["O", 0.2498, 0.7521, 0.0675], ["O", 0.4805, 0.6988, 0.0836], ["O", 0.4803, 0.2951, 0.9176], ["Ti", 0.3776, 0.4245, 0.3814], ["O", 0.9899, 0.7147, 0.1275], ["O", 0.132, 0.4965, 0.6113], ["O", 0.3031, 0.7288, 0.5063], ["O", 0.1272, 0.9121, 0.1505], ["Ti", 0.8931, 0.2785, 0.4741], ["Ti", 0.1229, 0.2615, 0.7518], ["O", 0.4079, 0.2277, 0.1439], ["Ti", 0.2632, 0.4584, 0.1269], ["O", 0.6933, 0.9518, 0.3485], ["O", 0.5708, 0.6763, 0.5493], ["O", 0.1279, 0.907, 0.9138], ["Ti", 0.1417, 0.3872, 0.4958], ["Ge", 0.4707, 0.6121, 0.9644], ["O", 0.6808, 0.3187, 0.1338], ["Ge", 0.5698, 0.1855, 0.8579], ["Ti", 0.9842, 0.5498, 0.1056], ["Ti", 0.262, 0.9256, 0.018], ["Ti", 0.0316, 0.2871, 0.2408], ["O", 0.9574, 0.0312, 0.0088], ["Ti", 0.7402, 0.8527, 0.9429], ["O", 0.0791, 0.1474, 0.1809], ["O", 0.4145, 0.4756, 0.7674], ["Ti", 0.3804, 0.7685, 0.1857], ["Ti", 0.7113, 0.042, 0.4728], ["Ti", 0.502, 0.4989, 0.6435], ["O", 0.5788, 0.1278, 0.2486], ["Ti", 0.7956, 0.3989, 0.1996], ["O", 0.1602, 0.2559, 0.598], ["O", 0.5914, 0.522, 0.9555], ["O", 0.0606, 0.6827, 0.4796], ["O", 0.8749, 0.3007, 0.301], ["O", 0.0011, 0.5476, 0.9487], ["O", 0.6004, 0.1237, 0.9932], ["O", 0.9825, 0.957, 0.6959], ["O", 0.9403, 0.5897, 0.7155], ["O", 0.3719, 0.9122, 0.1478], ["O", 0.7384, 0.8895, 0.0931], ["O", 0.1442, 0.5543, 0.135], ["O", 0.4539, 0.7468, 0.3242], ["O", 0.4576, 0.8744, 0.6851], ["O", 0.0854, 0.1256, 0.8151], ["O", 0.2143, 0.5124, 0.4017], ["Ti", 0.8172, 0.6002, 0.3459], ["O", 0.0047, 0.3587, 0.7847], ["O", 0.7658, 0.774, 0.6749], ["O", 0.8045, 0.3475, 0.5936], ["O", 0.6809, 0.9967, 0.6324], ["O", 0.6635, 0.5421, 0.693], ["O", 0.9343, 0.5439, 0.269], ["O", 0.5676, 0.3598, 0.6404], ["O", 0.8203, 0.614, 0.5103], ["O", 0.783, 0.1697, 0.4375], ["O", 0.9661, 0.3814, 0.1276], ["O", 0.8596, 0.9589, 0.5191], ["O", 0.257, 0.3154, 0.7983], ["O", 0.369, 0.4926, 0.2314], ["O", 0.4903, 0.3183, 0.3607], ["O", 0.7859, 0.7392, 0.289], ["Ge", 0.7094, 0.6562, 0.6042], ["Ti", 0.2526, 0.1464, 0.4884], ["O", 0.1889, 0.3348, 0.2098], ["O", 0.3485, 0.1162, 0.3637], ["O", 0.5622, 0.1199, 0.4911], ["O", 0.7978, 0.4594, 0.8526], ["Ti", 0.7834, 0.8867, 0.2419], ["O", 0.4272, 0.5018, 0.5061], ["Ti", 0.4543, 0.7718, 0.4769], ["Ge", 0.736, 0.5562, 0.9564], ["Ti", 0.8105, 0.9201, 0.6784], ["Ge", 0.1279, 0.7551, 0.157], ["O", 0.3583, 0.5091, 0.9812], ["O", 0.9749, 0.4361, 0.486], ["O", 0.3656, 0.9103, 0.908], ["O", 0.9542, 0.1724, 0.5763], ["Ge", 0.1989, 0.6626, 0.4232], ["O", 0.6038, 0.8817, 0.8834], ["O", 0.8377, 0.9316, 0.8428], ["Ti", 0.4868, 0.0204, 0.6186], ["Ti", 0.9999, 0.0284, 0.557], ["O", 0.2131, 0.7325, 0.2845]]}, "structure_after_r2scan": {"lattice_angstrom": [[11.228, -0.153, -0.06], [-0.153, 11.86, 0.123], [-0.06, 0.123, 11.756]], "sites_fractional": [["Ge", 0.5027, 0.1595, 0.3712], ["O", 0.525, 0.0928, 0.7576], ["O", 0.9143, 0.9593, 0.2521], ["Ge", 0.9494, 0.496, 0.8225], ["O", 0.2362, 0.0815, 0.0315], ["O", 0.0694, 0.275, 0.4056], ["O", 0.3567, 0.0993, 0.5992], ["Ti", 0.5662, 0.1999, 0.1271], ["O", 0.2554, 0.3251, 0.0138], ["O", 0.7589, 0.7008, 0.944], ["O", 0.1256, 0.0565, 0.4981], ["O", 0.708, 0.4888, 0.309], ["O", 0.4374, 0.6934, 0.8343], ["O", 0.8026, 0.5172, 0.0838], ["Ti", 0.252, 0.2053, 0.1144], ["Ge", 0.4585, 0.8408, 0.8243], ["Ti", 0.0173, 0.5705, 0.5724], ["O", 0.2982, 0.3165, 0.4394], ["Ge", 0.3325, 0.384, 0.8729], ["Ti", 0.0004, 0.0066, 0.871], ["O", 0.6946, 0.2636, 0.814], ["Ge", 0.0101, 0.0126, 0.1479], ["Ti", 0.7131, 0.3751, 0.7084], ["O", 0.4785, 0.9333, 0.4816], ["O", 0.2427, 0.7604, 0.0558], ["O", 0.4765, 0.6927, 0.0751], ["O", 0.4457, 0.2851, 0.8893], ["Ti", 0.4034, 0.4173, 0.3718], ["O", 0.9872, 0.7027, 0.1246], ["O", 0.1593, 0.5075, 0.6031], ["O", 0.3252, 0.7213, 0.4898], ["O", 0.1235, 0.9118, 0.1492], ["Ti", 0.9012, 0.2865, 0.4865], ["Ti", 0.085, 0.2681, 0.7392], ["O", 0.4074, 0.2227, 0.1475], ["Ti", 0.2664, 0.4482, 0.1258], ["O", 0.6898, 0.9386, 0.359], ["O", 0.6052, 0.714, 0.5123], ["O", 0.1114, 0.9158, 0.9124], ["Ti", 0.1614, 0.3928, 0.4981], ["Ge", 0.4577, 0.6104, 0.9567], ["O", 0.6781, 0.3151, 0.1426], ["Ge", 0.5601, 0.1934, 0.8564], ["Ti", 0.9856, 0.5408, 0.1081], ["Ti", 0.2566, 0.9299, 0.0078], ["Ti", 0.0302, 0.2806, 0.253], ["O", 0.9444, 0.0385, 0.0177], ["Ti", 0.734, 0.8499, 0.9535], ["O", 0.0758, 0.142, 0.1931], ["O", 0.3916, 0.473, 0.758], ["Ti", 0.3855, 0.7761, 0.1706], ["Ti", 0.727, 0.0228, 0.4782], ["Ti", 0.4927, 0.4802, 0.6419], ["O", 0.5839, 0.1128, 0.2539], ["Ti", 0.7916, 0.399, 0.2124], ["O", 0.1851, 0.2726, 0.6051], ["O", 0.5798, 0.5215, 0.9468], ["O", 0.0726, 0.6761, 0.4651], ["O", 0.8662, 0.3, 0.3209], ["O", 0.0073, 0.5308, 0.9527], ["O", 0.5908, 0.1342, 0.992], ["O", 0.9688, 0.9866, 0.701], ["O", 0.9701, 0.6002, 0.7179], ["O", 0.3814, 0.9163, 0.1244], ["O", 0.7257, 0.8915, 0.1006], ["O", 0.1479, 0.544, 0.1408], ["O", 0.4703, 0.771, 0.303], ["O", 0.459, 0.8757, 0.6821], ["O", 0.0701, 0.1443, 0.8267], ["O", 0.2305, 0.5101, 0.3902], ["Ti", 0.8148, 0.5968, 0.3497], ["O", 0.9575, 0.3648, 0.7616], ["O", 0.7751, 0.7573, 0.6904], ["O", 0.7848, 0.3391, 0.5779], ["O", 0.6831, 0.9831, 0.6336], ["O", 0.6503, 0.542, 0.6708], ["O", 0.929, 0.5361, 0.2715], ["O", 0.5599, 0.3472, 0.658], ["O", 0.833, 0.6084, 0.5128], ["O", 0.8515, 0.1264, 0.4575], ["O", 0.9608, 0.3753, 0.1432], ["O", 0.8624, 0.9294, 0.5303], ["O", 0.1935, 0.356, 0.8119], ["O", 0.3873, 0.4758, 0.2211], ["O", 0.5128, 0.3082, 0.3583], ["O", 0.785, 0.732, 0.2866], ["Ge", 0.7167, 0.6595, 0.5963], ["Ti", 0.2577, 0.1565, 0.498], ["O", 0.1889, 0.3274, 0.212], ["O", 0.3518, 0.1191, 0.374], ["O", 0.5889, 0.1206, 0.4933], ["O", 0.7896, 0.4848, 0.8418], ["Ti", 0.7745, 0.8781, 0.2463], ["O", 0.4545, 0.5003, 0.4929], ["Ti", 0.4719, 0.7882, 0.4556], ["Ge", 0.7296, 0.5573, 0.9591], ["Ti", 0.8136, 0.9068, 0.6858], ["Ge", 0.1249, 0.7596, 0.1525], ["O", 0.3429, 0.5054, 0.9742], ["O", 0.9863, 0.433, 0.5003], ["O", 0.3513, 0.9174, 0.8891], ["O", 0.9727, 0.2026, 0.6102], ["Ge", 0.2146, 0.6563, 0.4091], ["O", 0.5947, 0.8738, 0.8893], ["O", 0.8368, 0.9231, 0.8513], ["Ti", 0.4953, 0.0193, 0.6215], ["Ti", 0.9797, 0.0552, 0.5563], ["O", 0.2237, 0.7303, 0.2715]]}, "run_times": ["r²SCAN and HSE06 on the channel's crystal in our DFT code (8 atoms): 85 s on 16 vCPUs (Intel Xeon).", "melt and quench of the insulator on the channel with PET-MAD, 10 runs (238 atoms): 1,126 to 1,318 s each on 16 vCPUs (AMD EPYC).", "r²SCAN relaxation of the stack in our DFT code, 10 runs (238 atoms): 188 to 605 s each on 16 vCPUs (AMD EPYC, Intel Xeon).", "melt, quench and vibrations of the glass with PET-MAD, on its energy's gradient, 6 runs (108 atoms): 3,731 to 4,130 s each on 4 vCPUs (AMD EPYC).", "r²SCAN relaxation of the glass in our DFT code, 6 runs (108 atoms): 197 to 462 s each on 16 vCPUs (AMD EPYC).", "levels of the glass in our DFT code, once with HSE06 and twice with dielectric-dependent PBE0, 6 runs (108 atoms): 349 to 421 s each on 16 vCPUs (AMD EPYC)."]}